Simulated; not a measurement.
{"material": "ZrOs₂ on c-BN(001)", "family": "contacts to nitride semiconductors", "design": {"semiconductor": "c-BN", "face": "(001)", "contact": "ZrOs2"}, "name": "ZrOs₂ on c-BN(001)", "semiconductor": "c-BN", "semiconductor_face": "(001)", "contact": "ZrOs2", "contact_structure": "relaxed from COD 1539255", "contact_space_group": "P6_3/mmc", "spin": "none, so any magnetic order is left out", "terminating_element": null, "segregated_element": null, "method": "Periodic cells of alternating semiconductor and contact, each with two interfaces and its own orientation of the contact, which takes the strain. The learned potential PET-MAD chose each cell's endings and arrangement. Our DFT code then relaxed all but the semiconductor's middle in r²SCAN (PAW, 480 eV). A barrier joins r²SCAN's Fermi level to the bulk's HSE06 band edges through the electrostatic potential in that middle, with spin–orbit coupling in the valence edge. It and the interface energy are means of the cell's two interfaces. The interface energy is against the bulk semiconductor and the strained contact, whose strain energy is the learned potential's, at the chemical potentials given, which are in the middle of any range that is left free, and against the pure element for any added atoms. That with no reservoir has each cell at the potentials that favour it least, of those that the two crystals allow. A relaxation has settled once its forces are under 0.12 eV/Å and the next step promises under 0.03 eV, or once they are under 0.35 eV/Å and two steps have gained under 0.03 eV.", "check_against_measurements": {"summary": "This method failed its comparison with measurements on such contacts. Against published electron barriers of 13 contacts on GaN and AlN, it was 1.16 eV off (root mean square), though studies of n-type and p-type layers differ by more than that among themselves. Within one study, the difference between two contacts was 1.00 eV off, which is worse than the 0.42 eV of predicting none. AlGaN₂, BN, most compounds and interface energies are unchecked. That comparison came before the search was made to favour stoichiometric faces, and a rerun of most of its cases was still worse than predicting none. The calculated gaps of GaN and AlN are 3.15 and 5.61 eV, against a measured 3.43 (Liu et al., MRS Proceedings) and 6.02 (Physical Review B 82, 075208, 2010). So these values are this method's, and aren't known to be a real contact's.", "properties": {}}, "notes": ["with one cell, the barrier is that of the arrangement found, and another search could give a different one", "every interface is clean and at 0 K; the search lets the outer 3 to 4 Å of each crystal mix, which for a reactive metal can take up most or all of the contact, as that may be only 11 Å thick", "the search is short and can miss the lowest arrangement, and the barriers have no image lowering or band bending", "the k-mesh is shifted to leave out the zone's centre, so states at a band's very edge aren't sampled; a negative barrier means that the Fermi level lies in the band, and its size is rough", "VASP supplied the band edges' small steps from the k-mesh to the true extrema, and the spin–orbit shift", "in choosing the cells, any more or less N than a stoichiometric face has was priced at whichever end of the semiconductor's range of chemical potentials favours it least"], "electron_barrier_eV": 3.53, "hole_barrier_eV": 2.25, "hse06_band_gap_eV": 5.78, "interface_energy_J_per_m2": 3.33, "interface_energy_with_no_reservoir_J_per_m2": 3.83, "values_are": "means over the cells", "cells_without_a_result": 0, "barrier_standard_error_eV": 0.54, "barrier_standard_error_is": "from the difference between a cell's two interfaces", "chemical_potentials_against_the_elements_eV": {"B": -1.32, "N": -1.32, "Zr": -0.65, "Os": -0.32}, "cells": [{"contact_face": "(10-11)", "contact_strains_percent": [5.5, -1.7], "area_angstrom2": 52.2, "formula": "B67N68Os24Zr15", "electron_barrier_eV": 3.53, "hole_barrier_eV": 2.25, "interface_energy_J_per_m2": 3.33, "rough_electron_barriers_at_the_semiconductors_upper_and_lower_faces_from_the_field_in_its_middle_eV": [2.99, 4.06], "k_mesh": [6, 4, 1], "largest_force_eV_per_angstrom": 0.32, "relaxation_settled": true, "thickest_mixed_layer_angstrom": 0.4, "contact_atoms": 39, "contact_atoms_over_3.6_angstrom_from_the_semiconductors": 25, "structure_from_the_learned_potential": {"lattice_angstrom": [[-5.11, 0.0, 0.0], [-2.555, -10.22, 0.0], [1.749, 4.668, 28.574]], "species": ["Zr", "Os", "Zr", "Os", "Os", "Os", "Os", "Os", "Zr", "Zr", "Zr", "B", "B", "B", "B", "N", "N", "N", "N", "N", "N", "N", "N", "B", "B", "B", "B", "B", "B", "B", "B", "N", "N", "N", "N", "N", "N", "N", "N", "B", "B", "B", "B", "B", "B", "B", "B", "N", "N", "N", "N", "N", "N", "N", "N", "B", "B", "B", "B", "B", "B", "B", "B", "N", "N", "N", "N", "N", "N", "N", "N", "B", "B", "B", "B", "B", "B", "B", "B", "N", "N", "N", "N", "N", "N", "N", "N", "B", "B", "B", "B", "B", "B", "B", "B", "N", "N", "N", "N", "N", "N", "N", "N", "B", "B", "B", "B", "B", "B", "B", "B", "N", "N", "N", "N", "N", "N", "N", "N", "B", "B", "B", "B", "B", "B", "B", "B", "N", "N", "N", "N", "N", "N", "N", "N", "B", "B", "B", "B", "B", "B", "B", "N", "N", "Zr", "N", "N", "Os", "Os", "Zr", "Zr", "Os", "Zr", "Os", "Os", "Os", "Os", "Os", "Zr", "Zr", "Os", "Os", "Os", "Zr", "Zr", "Os", "Os", "Os", "Os", "Os", "Zr", "Zr", "Os", "Os"], "cartesian_positions_angstrom": [[-2.61, -0.524, -11.035], [-2.568, -3.695, -10.857], [-5.04, -5.147, -10.013], [-4.104, -8.074, -9.948], [-6.471, -7.947, -9.748], [-0.095, -0.079, -9.323], [-3.882, -2.455, -9.081], [-1.28, -2.459, -9.068], [-2.43, -4.989, -8.133], [-2.685, -0.065, -8.023], [-3.838, -7.625, -7.45], [-5.111, -2.557, -7.223], [-5.046, -5.102, -7.232], [-2.561, -2.535, -7.198], [-0.07, -0.042, -7.165], [-5.095, -3.814, -6.367], [-2.547, -3.771, -6.322], [-5.131, -1.311, -6.321], [-2.56, -6.349, -6.331], [-5.086, -6.267, -6.312], [-5.086, -8.954, -6.302], [-2.587, -9.058, -6.307], [-2.569, -1.342, -6.274], [-6.395, -6.392, -5.485], [-6.375, -8.928, -5.472], [-3.806, -3.82, -5.418], [-1.284, -3.837, -5.417], [-1.307, -1.297, -5.388], [-3.826, -1.282, -5.388], [-3.795, -6.324, -5.394], [-3.858, -8.993, -5.38], [-6.389, -7.662, -4.548], [-1.278, -5.106, -4.522], [-3.832, -0.0, -4.509], [-1.271, -2.569, -4.5], [-3.844, -2.557, -4.499], [-3.816, -5.081, -4.497], [-3.83, -7.66, -4.505], [-1.295, -0.023, -4.484], [-5.122, -10.224, -3.595], [-5.113, -7.665, -3.626], [-5.113, -5.103, -3.614], [-2.554, -10.225, -3.604], [-2.549, -7.662, -3.626], [-2.54, -5.103, -3.606], [-2.557, -2.558, -3.597], [-5.111, -2.557, -3.597], [-5.11, -8.942, -2.71], [-5.11, -6.387, -2.71], [-5.11, -3.832, -2.71], [-2.555, -8.942, -2.71], [-2.555, -6.387, -2.71], [-2.555, -3.832, -2.71], [-2.555, -1.278, -2.71], [-5.11, -1.278, -2.71], [-1.278, -1.278, -1.807], [-3.832, -8.942, -1.807], [-3.832, -6.387, -1.807], [-3.832, -1.278, -1.807], [-6.387, -8.942, -1.807], [-6.387, -6.387, -1.807], [-1.278, -3.832, -1.807], [-3.832, -3.832, -1.807], [-1.278, 0.0, -0.903], [-3.832, -7.665, -0.903], [-3.832, -5.11, -0.903], [-3.832, 0.0, -0.903], [-6.387, -7.665, -0.903], [-6.387, -5.11, -0.903], [-1.278, -2.555, -0.903], [-3.832, -2.555, -0.903], [-5.11, -2.555, 0.0], [0.0, 0.0, 0.0], [-2.555, -7.665, 0.0], [-2.555, -2.555, 0.0], [-2.555, 0.0, 0.0], [-5.11, -7.665, 0.0], [-5.11, -5.11, 0.0], [-2.555, -5.11, 0.0], [-5.11, -1.278, 0.903], [-2.555, -8.942, 0.903], [-2.555, -6.387, 0.903], [-2.555, -1.278, 0.903], [-5.11, -8.942, 0.903], [-5.11, -6.387, 0.903], [-5.11, -3.832, 0.903], [-2.555, -3.832, 0.903], [-3.832, -3.832, 1.807], [-3.832, -1.278, 1.807], [-6.387, -8.942, 1.807], [-1.278, -3.832, 1.807], [-1.278, -1.278, 1.807], [-3.832, -8.942, 1.807], [-3.832, -6.387, 1.807], [-6.387, -6.387, 1.807], [-3.832, -2.555, 2.71], [-3.832, 0.0, 2.71], [-6.387, -7.665, 2.71], [-1.278, -2.555, 2.71], [-1.278, 0.0, 2.71], [-3.832, -7.665, 2.71], [-3.832, -5.11, 2.71], [-6.387, -5.11, 2.71], [-2.557, -5.118, 3.613], [-2.545, -2.564, 3.602], [-2.552, 0.014, 3.595], [-5.112, -5.123, 3.608], [-5.105, -2.56, 3.599], [-0.001, 0.013, 3.596], [-2.56, -7.662, 3.605], [-5.112, -7.66, 3.608], [-5.091, -1.279, 4.488], [-5.118, -8.943, 4.499], [-2.57, -8.929, 4.5], [-2.528, -1.278, 4.497], [-5.131, -6.377, 4.525], [-2.543, -3.844, 4.527], [-5.098, -3.844, 4.526], [-2.578, -6.393, 4.534], [-3.802, -1.265, 5.349], [-1.244, -1.241, 5.367], [-1.26, -3.84, 5.407], [-3.847, -8.913, 5.409], [-6.413, -8.921, 5.397], [-3.812, -3.848, 5.418], [-6.424, -6.419, 5.441], [-3.863, -6.418, 5.441], [-3.798, -0.018, 6.246], [-3.766, -10.186, 6.298], [-1.24, -2.545, 6.305], [-3.798, -2.566, 6.315], [-6.459, -7.682, 6.311], [-3.994, -7.674, 6.327], [-6.371, -5.104, 6.38], [-3.808, -5.142, 6.394], [-5.08, -2.295, 7.034], [-2.51, -0.016, 7.095], [-5.093, -5.173, 7.215], [-5.29, -7.73, 7.22], [-2.472, -2.513, 7.246], [-4.98, -0.086, 7.25], [-2.511, -4.958, 7.302], [-5.035, -1.383, 8.086], [-2.433, -1.064, 8.125], [-2.85, -7.794, 8.14], [-2.467, -3.74, 8.201], [-4.945, -4.731, 8.558], [-5.698, -9.259, 8.92], [-5.699, -6.533, 9.167], [-3.553, -2.19, 9.452], [-0.906, -0.356, 9.722], [-0.972, -3.821, 9.892], [-3.344, -5.22, 10.034], [-4.554, -8.041, 10.946], [-2.043, -7.997, 10.947], [-3.424, -0.08, 11.483], [-4.828, -2.525, 11.785], [-2.135, -2.443, 11.812], [-5.915, -5.373, 12.147], [-3.394, -10.102, 12.949], [-3.341, -6.803, 12.854], [-3.4, -4.135, 13.32], [-3.436, -1.34, 13.788], [-5.935, -8.257, 13.634], [-0.866, -2.81, 14.389], [-2.066, -5.718, 14.943], [-4.719, -5.74, 14.932], [-3.392, -8.055, 15.23], [-2.169, -0.133, 15.608], [-4.637, -0.156, 15.639], [-3.437, -3.07, 16.19], [-5.952, -7.878, 16.839], [-5.912, -4.531, 16.831], [-0.828, -1.634, 17.356]]}, "structure_relaxed_in_r2scan": {"lattice_angstrom": [[-5.11, 0.0, 0.0], [-2.555, -10.22, 0.0], [1.821, 4.558, 28.586]], "species": ["Zr", "Os", "Zr", "Os", "Os", "Os", "Os", "Os", "Zr", "Zr", "Zr", "B", "B", "B", "B", "N", "N", "N", "N", "N", "N", "N", "N", "B", "B", "B", "B", "B", "B", "B", "B", "N", "N", "N", "N", "N", "N", "N", "N", "B", "B", "B", "B", "B", "B", "B", "B", "N", "N", "N", "N", "N", "N", "N", "N", "B", "B", "B", "B", "B", "B", "B", "B", "N", "N", "N", "N", "N", "N", "N", "N", "B", "B", "B", "B", "B", "B", "B", "B", "N", "N", "N", "N", "N", "N", "N", "N", "B", "B", "B", "B", "B", "B", "B", "B", "N", "N", "N", "N", "N", "N", "N", "N", "B", "B", "B", "B", "B", "B", "B", "B", "N", "N", "N", "N", "N", "N", "N", "N", "B", "B", "B", "B", "B", "B", "B", "B", "N", "N", "N", "N", "N", "N", "N", "N", "B", "B", "B", "B", "B", "B", "B", "N", "N", "Zr", "N", "N", "Os", "Os", "Zr", "Zr", "Os", "Zr", "Os", "Os", "Os", "Os", "Os", "Zr", "Zr", "Os", "Os", "Os", "Zr", "Zr", "Os", "Os", "Os", "Os", "Os", "Zr", "Zr", "Os", "Os"], "cartesian_positions_angstrom": [[-2.659, -0.5, -11.118], [-2.615, -3.642, -10.905], [-5.092, -5.201, -10.021], [-4.167, -8.003, -9.938], [-6.526, -7.934, -9.764], [-0.155, -0.085, -9.307], [-3.925, -2.456, -9.099], [-1.315, -2.469, -9.076], [-2.431, -4.984, -8.083], [-2.715, -0.102, -8.024], [-3.81, -7.679, -7.416], [-5.112, -2.558, -7.22], [-5.008, -5.143, -7.246], [-2.545, -2.532, -7.164], [-0.088, -0.012, -7.16], [-5.1, -3.835, -6.385], [-2.553, -3.775, -6.318], [-5.121, -1.301, -6.332], [-2.556, -6.338, -6.35], [-5.07, -6.289, -6.32], [-5.086, -8.971, -6.313], [-2.569, -9.055, -6.293], [-2.561, -1.333, -6.274], [-6.393, -6.389, -5.496], [-6.367, -8.932, -5.47], [-3.807, -3.83, -5.42], [-1.287, -3.844, -5.425], [-1.302, -1.293, -5.395], [-3.821, -1.271, -5.399], [-3.793, -6.32, -5.399], [-3.85, -9.013, -5.376], [-6.386, -7.661, -4.547], [-1.28, -5.103, -4.52], [-3.826, -0.0, -4.512], [-1.266, -2.572, -4.507], [-3.843, -2.554, -4.513], [-3.819, -5.088, -4.498], [-3.826, -7.664, -4.51], [-1.287, -0.032, -4.48], [-5.119, -10.225, -3.604], [-5.114, -7.661, -3.63], [-5.11, -5.105, -3.621], [-2.548, -10.222, -3.613], [-2.545, -7.662, -3.627], [-2.547, -5.105, -3.613], [-2.555, -2.56, -3.611], [-5.107, -2.559, -3.609], [-5.11, -8.942, -2.71], [-5.11, -6.387, -2.71], [-5.11, -3.832, -2.71], [-2.555, -8.942, -2.71], [-2.555, -6.387, -2.71], [-2.555, -3.832, -2.71], [-2.555, -1.278, -2.71], [-5.11, -1.278, -2.71], [-1.278, -1.278, -1.807], [-3.832, -8.942, -1.807], [-3.832, -6.387, -1.807], [-3.832, -1.278, -1.807], [-6.387, -8.942, -1.807], [-6.387, -6.387, -1.807], [-1.278, -3.832, -1.807], [-3.832, -3.832, -1.807], [-1.278, 0.0, -0.903], [-3.832, -7.665, -0.903], [-3.832, -5.11, -0.903], [-3.832, 0.0, -0.903], [-6.387, -7.665, -0.903], [-6.387, -5.11, -0.903], [-1.278, -2.555, -0.903], [-3.832, -2.555, -0.903], [-5.11, -2.555, 0.0], [0.0, 0.0, 0.0], [-2.555, -7.665, 0.0], [-2.555, -2.555, 0.0], [-2.555, 0.0, 0.0], [-5.11, -7.665, 0.0], [-5.11, -5.11, 0.0], [-2.555, -5.11, 0.0], [-5.11, -1.278, 0.903], [-2.555, -8.942, 0.903], [-2.555, -6.387, 0.903], [-2.555, -1.278, 0.903], [-5.11, -8.942, 0.903], [-5.11, -6.387, 0.903], [-5.11, -3.832, 0.903], [-2.555, -3.832, 0.903], [-3.832, -3.832, 1.807], [-3.832, -1.278, 1.807], [-6.387, -8.942, 1.807], [-1.278, -3.832, 1.807], [-1.278, -1.278, 1.807], [-3.832, -8.942, 1.807], [-3.832, -6.387, 1.807], [-6.387, -6.387, 1.807], [-3.832, -2.555, 2.71], [-3.832, 0.0, 2.71], [-6.387, -7.665, 2.71], [-1.278, -2.555, 2.71], [-1.278, 0.0, 2.71], [-3.832, -7.665, 2.71], [-3.832, -5.11, 2.71], [-6.387, -5.11, 2.71], [-2.56, -5.126, 3.617], [-2.548, -2.561, 3.606], [-2.555, 0.012, 3.598], [-5.111, -5.124, 3.615], [-5.104, -2.56, 3.601], [-0.001, 0.02, 3.604], [-2.56, -7.663, 3.612], [-5.114, -7.66, 3.619], [-5.093, -1.281, 4.493], [-5.12, -8.948, 4.498], [-2.57, -8.927, 4.504], [-2.53, -1.28, 4.501], [-5.127, -6.375, 4.525], [-2.551, -3.842, 4.526], [-5.1, -3.837, 4.528], [-2.581, -6.395, 4.528], [-3.801, -1.258, 5.364], [-1.248, -1.239, 5.381], [-1.267, -3.848, 5.418], [-3.844, -8.913, 5.42], [-6.415, -8.921, 5.41], [-3.816, -3.852, 5.432], [-6.429, -6.419, 5.442], [-3.857, -6.41, 5.448], [-3.796, -0.017, 6.264], [-3.775, -10.19, 6.3], [-1.244, -2.545, 6.318], [-3.789, -2.563, 6.334], [-6.456, -7.68, 6.315], [-3.991, -7.669, 6.324], [-6.374, -5.102, 6.37], [-3.815, -5.132, 6.376], [-5.081, -2.309, 7.057], [-2.504, -0.006, 7.109], [-5.089, -5.157, 7.188], [-5.282, -7.708, 7.211], [-2.47, -2.52, 7.272], [-4.994, -0.078, 7.261], [-2.51, -5.004, 7.336], [-5.027, -1.382, 8.111], [-2.442, -1.052, 8.138], [-2.855, -7.789, 8.117], [-2.472, -3.749, 8.235], [-4.972, -4.752, 8.538], [-5.716, -9.278, 8.974], [-5.677, -6.579, 9.146], [-3.512, -2.196, 9.488], [-0.889, -0.36, 9.728], [-0.907, -3.822, 9.93], [-3.338, -5.202, 9.931], [-4.513, -8.004, 10.942], [-2.051, -7.986, 10.955], [-3.406, -0.072, 11.526], [-4.825, -2.498, 11.815], [-2.125, -2.444, 11.811], [-5.941, -5.338, 12.125], [-3.381, -10.1, 12.97], [-3.368, -6.784, 12.879], [-3.4, -4.156, 13.301], [-3.425, -1.359, 13.787], [-5.916, -8.201, 13.562], [-0.881, -2.814, 14.393], [-2.05, -5.774, 14.934], [-4.732, -5.766, 14.942], [-3.379, -8.12, 15.235], [-2.163, -0.221, 15.634], [-4.636, -0.215, 15.644], [-3.447, -3.191, 16.189], [-5.932, -8.005, 16.726], [-5.938, -4.662, 16.918], [-0.806, -1.771, 17.286]]}}], "notes_on_the_results": {"notes": ["the search could add or remove atoms at the chemical potentials given, as if from a reservoir, and the interface energy includes what that gained; had the two crystals been their only source, with pure elements left over, the same cells would give 3.83 J/m², or less if those elements reacted in turn"]}, "run_times": ["structure search with the learned potential PET-MAD (174 atoms): 1,228 s on 16 vCPUs (AMD EPYC).", "r²SCAN relaxation in our DFT code (174 atoms): 475 s on 16 vCPUs (Intel Xeon).", "r²SCAN single point in our DFT code (174 atoms): 1,159 s on 16 vCPUs (Intel Xeon)."]}